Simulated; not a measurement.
{"series": "Core levels after adsorption of the compounds M(NMe2)4 on bare GaN(10-10)", "what_changes": "the central atom M", "about": "These values are gathered from the members' own records, and the series may have further members that aren't given here. A pair of members is compared in the methods that have both. The methods disagree on it if two put it in opposite orders, each by more than any stated margin, and it's otherwise too close to tell if one is within that margin. Signs are counted likewise. A percentage is null where the mean size is within the margin. Agreement between methods doesn't show that they're right.", "quantities": [{"quantity": "shift of the named atom's line from the free molecule's, in eV", "methods_and_checks": ["Plane-wave PAW DFT in VASP 6.6.1, as the difference of total energies with and without a core hole, corrected on a surface for the hole's periodic images. Each functional takes the same structure, which r²SCAN+rVV10 in our DFT code relaxed, mostly from a learned potential's proposal. Each element's binding energies are tied to one measured line, so the functionals' agreement on their size shows little, and it's their changes between members that test them. The runs have a frozen core, and on our test molecules r²SCAN's 2p shifts of Al, Si, P and S were on average 6 to 7% larger than all-electron PySCF's, by up to 0.6 eV, and some metals' were off by as large a share or more. A small shift whose initial- and final-state parts nearly cancel can be off by a larger one. A member with unlike atoms of an element gives the sort that its note names. Unless the quantity names an element, that atom can be of another element from one member to the next, as the one that binds comes first. Outside metals each face has its own zero, its vacuum level, so a change of binding energy between faces includes that of their potentials, and spectra wouldn't show it as it stands. Members can differ in their site and coverage, and their own records have the known errors."], "members": [{"member": "Ti(NMe2)4", "note": "2p3/2 of Ti in Ti(NMe2)4, bonded to 4 N, and to N of the surface; counted from free Ti(NMe2)4's Ti bonded to 4 N; its own record has a doubt; its sort is unchecked against measurements. Its energy was slow to settle, probably as electrons drifted into a level that the hole pulls down, so every functional's value may include some or all of that transfer.", "HSE06": 0.99, "PBEsol": 0.94}, {"member": "Sn(NMe2)4", "note": "3d5/2 of Sn in Sn(NMe2)4, bonded to 4 N, and to N of the surface; counted from free Sn(NMe2)4's Sn bonded to 4 N; its sort is unchecked against measurements", "r²SCAN": 0.03, "HSE06": 0.02, "PBEsol": -0.04}]}, {"quantity": "N 1s binding energy from the clean face's vacuum level, in eV", "methods_and_checks": ["Plane-wave PAW DFT in VASP 6.6.1, as the difference of total energies with and without a core hole, corrected on a surface for the hole's periodic images. Each functional takes the same structure, which r²SCAN+rVV10 in our DFT code relaxed, mostly from a learned potential's proposal. Each element's binding energies are tied to one measured line, so the functionals' agreement on their size shows little, and it's their changes between members that test them. The runs have a frozen core, and on our test molecules r²SCAN's 2p shifts of Al, Si, P and S were on average 6 to 7% larger than all-electron PySCF's, by up to 0.6 eV, and some metals' were off by as large a share or more. A small shift whose initial- and final-state parts nearly cancel can be off by a larger one. A member with unlike atoms of an element gives the sort that its note names. Unless the quantity names an element, that atom can be of another element from one member to the next, as the one that binds comes first. Outside metals each face has its own zero, its vacuum level, so a change of binding energy between faces includes that of their potentials, and spectra wouldn't show it as it stands. Members can differ in their site and coverage, and their own records have the known errors."], "members": [{"member": "Ti(NMe2)4", "note": "1s of N in Ti(NMe2)4, bonded to 2 C and Ti, and to Ga of the surface; its own record has a doubt; its sort is unchecked against measurements", "r²SCAN": 403.54, "HSE06": 403.59, "PBEsol": 403.69}, {"member": "Sn(NMe2)4", "note": "1s of N in Sn(NMe2)4, bonded to 2 C and Sn, and to Ga of the surface; its sort is unchecked against measurements", "r²SCAN": 403.55, "HSE06": 403.56, "PBEsol": 403.7}], "agreement": {"margin": 0.1, "all methods": {"on_each_member's_sign": {"agree": 2, "disagree": 0}, "on_each_pair's_order": {"agree": 0, "disagree": 0, "too_close_to_tell": 1}}, "HSE06 against r²SCAN": {"on_each_member's_sign": {"agree": 2, "disagree": 0}, "on_each_pair's_order": {"agree": 0, "disagree": 0, "too_close_to_tell": 1}, "mean_difference": 0.03, "mean_absolute_difference_as_percent_of_the_mean_size": 0.0, "mean_absolute_difference_in_changes_between_members_as_percent_of_their_mean_size": null}, "PBEsol against r²SCAN": {"on_each_member's_sign": {"agree": 2, "disagree": 0}, "on_each_pair's_order": {"agree": 0, "disagree": 0, "too_close_to_tell": 1}, "mean_difference": 0.15, "mean_absolute_difference_as_percent_of_the_mean_size": 0.0, "mean_absolute_difference_in_changes_between_members_as_percent_of_their_mean_size": null}}}, {"quantity": "C 1s binding energy from the clean face's vacuum level, in eV", "methods_and_checks": ["Plane-wave PAW DFT in VASP 6.6.1, as the difference of total energies with and without a core hole, corrected on a surface for the hole's periodic images. Each functional takes the same structure, which r²SCAN+rVV10 in our DFT code relaxed, mostly from a learned potential's proposal. Each element's binding energies are tied to one measured line, so the functionals' agreement on their size shows little, and it's their changes between members that test them. The runs have a frozen core, and on our test molecules r²SCAN's 2p shifts of Al, Si, P and S were on average 6 to 7% larger than all-electron PySCF's, by up to 0.6 eV, and some metals' were off by as large a share or more. A small shift whose initial- and final-state parts nearly cancel can be off by a larger one. A member with unlike atoms of an element gives the sort that its note names. Unless the quantity names an element, that atom can be of another element from one member to the next, as the one that binds comes first. Outside metals each face has its own zero, its vacuum level, so a change of binding energy between faces includes that of their potentials, and spectra wouldn't show it as it stands. Members can differ in their site and coverage, and their own records have the known errors."], "members": [{"member": "Ti(NMe2)4", "note": "1s of C in Ti(NMe2)4, bonded to 3 H and N; its own record has a doubt; its sort is unchecked against measurements", "r²SCAN": 290.63, "HSE06": 290.64, "PBEsol": 290.56}, {"member": "Sn(NMe2)4", "note": "1s of C in Sn(NMe2)4, bonded to 3 H and N; its sort is unchecked against measurements", "r²SCAN": 290.86, "HSE06": 290.85, "PBEsol": 290.81}], "agreement": {"margin": 0.1, "all methods": {"on_each_member's_sign": {"agree": 2, "disagree": 0}, "on_each_pair's_order": {"agree": 1, "disagree": 0}}, "HSE06 against r²SCAN": {"on_each_member's_sign": {"agree": 2, "disagree": 0}, "on_each_pair's_order": {"agree": 1, "disagree": 0}, "mean_difference": 0.0, "mean_absolute_difference_as_percent_of_the_mean_size": 0.0, "mean_absolute_difference_in_changes_between_members_as_percent_of_their_mean_size": 8.7}, "PBEsol against r²SCAN": {"on_each_member's_sign": {"agree": 2, "disagree": 0}, "on_each_pair's_order": {"agree": 1, "disagree": 0}, "mean_difference": -0.06, "mean_absolute_difference_as_percent_of_the_mean_size": 0.0, "mean_absolute_difference_in_changes_between_members_as_percent_of_their_mean_size": 8.7}}}, {"quantity": "shift from the substrate's own line, of a surface atom that the species has changed, in eV", "methods_and_checks": ["Plane-wave PAW DFT in VASP 6.6.1, as the difference of total energies with and without a core hole, corrected on a surface for the hole's periodic images. Each functional takes the same structure, which r²SCAN+rVV10 in our DFT code relaxed, mostly from a learned potential's proposal. Each element's binding energies are tied to one measured line, so the functionals' agreement on their size shows little, and it's their changes between members that test them. The runs have a frozen core, and on our test molecules r²SCAN's 2p shifts of Al, Si, P and S were on average 6 to 7% larger than all-electron PySCF's, by up to 0.6 eV, and some metals' were off by as large a share or more. A small shift whose initial- and final-state parts nearly cancel can be off by a larger one. A member with unlike atoms of an element gives the sort that its note names. Unless the quantity names an element, that atom can be of another element from one member to the next, as the one that binds comes first. Outside metals each face has its own zero, its vacuum level, so a change of binding energy between faces includes that of their potentials, and spectra wouldn't show it as it stands. Members can differ in their site and coverage, and their own records have the known errors."], "members": [{"member": "Ti(NMe2)4", "note": "2p3/2 of surface Ga bonded to 3 N, and to N of the species; the mean of 1 at -0.06 and 1 at 0.39 in r²SCAN; its own record has a doubt; its sort is unchecked against measurements", "r²SCAN": 0.17, "HSE06": 0.2, "PBEsol": 0.12}, {"member": "Sn(NMe2)4", "note": "2p3/2 of surface Ga bonded to 3 N, and to N of the species; the mean of 1 at -0.01 and 1 at 0.42 in r²SCAN; its sort is unchecked against measurements", "r²SCAN": 0.2, "HSE06": 0.24, "PBEsol": 0.16}], "agreement": {"margin": 0.1, "all methods": {"on_each_member's_sign": {"agree": 2, "disagree": 0}, "on_each_pair's_order": {"agree": 0, "disagree": 0, "too_close_to_tell": 1}}, "HSE06 against r²SCAN": {"on_each_member's_sign": {"agree": 2, "disagree": 0}, "on_each_pair's_order": {"agree": 0, "disagree": 0, "too_close_to_tell": 1}, "mean_difference": 0.035, "mean_absolute_difference_as_percent_of_the_mean_size": 18.9, "mean_absolute_difference_in_changes_between_members_as_percent_of_their_mean_size": null}, "PBEsol against r²SCAN": {"on_each_member's_sign": {"agree": 2, "disagree": 0}, "on_each_pair's_order": {"agree": 0, "disagree": 0, "too_close_to_tell": 1}, "mean_difference": -0.045, "mean_absolute_difference_as_percent_of_the_mean_size": 24.3, "mean_absolute_difference_in_changes_between_members_as_percent_of_their_mean_size": null}}}]}